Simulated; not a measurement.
{"formula": "Ca3N2", "space_group": "R-3c", "property": "infrared spectrum", "method": {"name": "r²SCAN, from the harmonic vibrations at Γ and the Born charges", "program": "dft", "known_error": "In our tests of r²SCAN on 200 measured infrared and Raman lines of 41 crystals, half of the frequencies were within 1.6% and nine in ten within 7%, soft ones worst, but no intensity was compared with a measurement."}, "notes": ["By symmetry, the optical modes are 2A1g + 5Eg, seen in Raman spectra alone; 2A2u + 4Eu, seen in infrared spectra alone; and 2A1u + 3A2g, seen in neither.", "Only a few kinds of bond are examined in naming a mode's motion, so it may also stretch others.", "The lines are at their harmonic, transverse frequencies. Stability away from Γ wasn't calculated. Intensities are areas, averaged over directions and for a mole of the formula as it's written. A relative one has the largest as 100, and is null where symmetry forbids the line. Brackets give the direction of the field that is absorbed. Only the main shares of the kinetic energy are given.", "The remaining notes are on the crystal's structure and ground state.", "A real form can lie above another if it is made at high pressure or temperature. DFT can also misrank two forms, as r²SCAN puts rutile above anatase, and hcp Co above bcc.", "The gap in r²SCAN is typically 20 to 30% too narrow, by our tests."], "caution": "Some of these results are doubtful; see the notes after them.", "values": {"infrared_active_lines": 6, "strongest_line_cm-1": 327, "its_intensity_km_per_mol": 2064, "total_intensity_km_per_mol": 4894, "highest_polar_longitudinal_frequency_cm-1": 522, "lines": [{"frequency_cm-1": 148, "symmetry": "Eg", "relative_intensity": null, "raman_active": true, "kinetic_energy": "Ca 100%"}, {"frequency_cm-1": 175, "symmetry": "A2u (∥ c)", "relative_intensity": 7, "raman_active": false, "kinetic_energy": "Ca 92%"}, {"frequency_cm-1": 178, "symmetry": "Eu (⊥ c)", "relative_intensity": 0, "raman_active": false, "kinetic_energy": "Ca 98%"}, {"frequency_cm-1": 186, "symmetry": "Eg", "relative_intensity": null, "raman_active": true, "kinetic_energy": "Ca 99%"}, {"frequency_cm-1": 214, "symmetry": "A2g", "relative_intensity": null, "raman_active": false, "kinetic_energy": "Ca 90%"}, {"frequency_cm-1": 258, "symmetry": "A1g", "relative_intensity": null, "raman_active": true, "kinetic_energy": "Ca 99%"}, {"frequency_cm-1": 265, "symmetry": "Eu (⊥ c)", "relative_intensity": 0, "raman_active": false, "kinetic_energy": "Ca 99%"}, {"frequency_cm-1": 275, "symmetry": "A2g", "relative_intensity": null, "raman_active": false, "kinetic_energy": "N 57%, Ca 43%", "motion": "stretches Ca–N"}, {"frequency_cm-1": 285, "symmetry": "A1u", "relative_intensity": null, "raman_active": false, "kinetic_energy": "Ca 99%"}, {"frequency_cm-1": 291, "symmetry": "Eg", "relative_intensity": null, "raman_active": true, "kinetic_energy": "Ca 99%"}, {"frequency_cm-1": 294, "symmetry": "A2u (∥ c)", "relative_intensity": 81, "raman_active": false, "kinetic_energy": "N 73%, Ca 27%", "motion": "stretches Ca–N"}, {"frequency_cm-1": 327, "symmetry": "Eu (⊥ c)", "relative_intensity": 100, "raman_active": false, "kinetic_energy": "N 88%", "motion": "stretches Ca–N"}, {"frequency_cm-1": 340, "symmetry": "A2g", "relative_intensity": null, "raman_active": false, "kinetic_energy": "Ca 67%, N 33%"}, {"frequency_cm-1": 340, "symmetry": "A1g", "relative_intensity": null, "raman_active": true, "kinetic_energy": "N 99%", "motion": "stretches Ca–N"}, {"frequency_cm-1": 368, "symmetry": "Eg", "relative_intensity": null, "raman_active": true, "kinetic_energy": "N 99%", "motion": "stretches Ca–N"}, {"frequency_cm-1": 370, "symmetry": "Eu (⊥ c)", "relative_intensity": 49, "raman_active": false, "kinetic_energy": "N 90%", "motion": "stretches Ca–N"}, {"frequency_cm-1": 434, "symmetry": "Eg", "relative_intensity": null, "raman_active": true, "kinetic_energy": "N 99%", "motion": "stretches Ca–N"}, {"frequency_cm-1": 441, "symmetry": "A1u", "relative_intensity": null, "raman_active": false, "kinetic_energy": "N 99%", "motion": "stretches Ca–N"}]}, "structure": {"cell": {"a": 6.162, "c": 16.507}, "sites": [["Ca", "18e", 0.2991, 0, 0.25], ["N", "12c", 0, 0, 0.1461]], "relaxed_in": "r²SCAN", "starting_structure": "a calculated one from the Materials Project"}, "ground_state": {"method": "r²SCAN", "program": "dft", "energy_above_hull_meV_per_atom": 17, "magnetic_order": "none"}, "notes_on_the_results": {"notes": ["The second strongest line, at 294 cm⁻¹, is 81% as strong as the strongest, so a small error could make them change places.", "The Born charges, as means over directions and each element's atoms, are 2.05 for Ca and −3.07 for N.", "The remaining notes are on the crystal's structure and ground state.", "The crystal lies 17 meV per atom above another structure of this formula, one from the Materials Project in space group Ia-3."]}, "run_times": {"this_property": ["r²SCAN DFPT Γ-point phonons, permittivity and Born charges with their ground state (10 atoms, 5×5×5 k-mesh, further k-points of its own for the field's response): 27 s on 16 vCPUs (AMD EPYC)."]}}